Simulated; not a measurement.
{"formula": "Tm6WO12", "space_group": "R-3", "property": "effective masses", "method": {"name": "r²SCAN without spin–orbit coupling or phonons, as the bare bands' conductivity masses, averaged over each edge's carriers at 300 K", "program": "Our DFT code and BoltzTraP2 26.3.1"}, "notes": ["A carrier's mass is the harmonic mean over directions.", "The distance to the next band is the least at one k-point, among the states within 0.1 eV of the edge.", "Spin–orbit coupling on its heavy atoms can change the masses markedly.", "Real 4f levels, which are left out, can lie within the gap, and then take the place of a band edge.", "Coordinates of k are in the reciprocal axes of the conventional cell.", "The remaining notes are on the crystal's structure and ground state.", "Tm is calculated as trivalent, with its 4f electrons held in the core, so their moment and levels are left out. Its PAW file is pslibrary's, regenerated with an added f projector that was set by agreement with VASP.", "Tm's empty 4f level may really lie below the conduction band, and narrow the gap.", "The gap in r²SCAN is usually too narrow, unless a real 4f level lies inside it.", "With spin–orbit coupling a gap in r²SCAN is usually too narrow, so it needn't be nearer the real one than the gap without.", "The ground state's values with spin–orbit coupling are our DFT code's without it, plus the changes that VASP finds in r²SCAN, since our DFT code can't add it with our PAW files that hold 4f electrons in the core."], "caution": "Some of these results are doubtful; see the notes after them.", "structure": {"cell": {"a": 9.602, "c": 9.141}, "sites": [["Tm", "18f", 0.0402, 0.2539, 0.6424], ["W", "3a", 0, 0, 0], ["O", "18f", 0.031, 0.2218, 0.399], ["O", "18f", 0.0354, 0.1844, 0.8859]], "relaxed_in": "r²SCAN", "starting_structure": "a calculated one from the Alexandria database"}, "values": {"electron_mass_mₑ": 7.0, "electron_masses_by_direction_mₑ": {"in the ab plane": 11, "along c": 4.0}, "electron_density_of_states_mass_mₑ": 11, "effective_density_of_conduction_states_at_300_K_per_cm3": 9.8e+20, "conduction_bottom_at": "near k = (0.02, 0.92, 0.03)", "distance_to_the_next_conduction_band_eV": 0.09, "hole_mass_mₑ": 3.4, "hole_masses_by_direction_mₑ": {"in the ab plane": 2.7, "along c": 8.2}, "hole_density_of_states_mass_mₑ": 11, "effective_density_of_valence_states_at_300_K_per_cm3": 9.2e+20, "valence_top_at": "near k = (0.47, −0.4, 0.17)", "distance_to_the_next_valence_band_eV": 0.0}, "ground_state": {"method": "r²SCAN", "program": "our DFT code", "energy_above_hull_meV_per_atom": 0, "magnetic_order_without_4f_moments": "none"}, "notes_on_the_results": {"notes": ["The remaining notes are on the crystal's structure and ground state.", "The ground state's band edges weren't searched for again with spin–orbit coupling, so its gap with that may be too wide."], "on_the_method": {"known_error": "We have no test on bands as narrow as its electrons' and holes', whose masses depend strongly on the functional, and whose real carriers often hop as small polarons."}}, "run_times": {"this_property": ["Our DFT code, r²SCAN single point with band energies, 5 runs (19 atoms, 54 k-points): from 5 s (bands at 46 k-points) to 55 s (bands at 320 k-points) on 16 vCPUs (Intel Xeon), summing to 2.4 min.", "Our DFT code, r²SCAN single point with band energies, 2 runs (19 atoms, 54 k-points): 15 s (bands at 2 k-points) and 16 s (bands at 27 k-points) on 4 vCPUs (Intel Xeon).", "BoltzTraP2, band interpolation and Boltzmann transport (19 atoms, 7 bands, 595 irreducible k-points): 23 s on 4 vCPUs (AMD EPYC).", "Together these used 41 vCPU-minutes."]}}